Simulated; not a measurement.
{"formula": "Cd3BeO4", "space_group": "Pmn2_1", "property": "spontaneous polarisation and its reversal", "method": {"name": "r²SCAN, by the Berry phase along a path from a relaxed non-polar structure, at 0 K", "program": "The DFT code, with our own scripts for that structure, the path, the branch and the barrier", "known_error": "In our tests on 22 ferroelectric phases, the polarisation at 0 K was typically 28% from the one measured at finite temperature and usually too high, by half or more in all five with barriers under 5 meV per atom. At worst it was 6.6 times the measured one in SrBi₂Ta₂O₉ and 3.5 times in Sn₂P₂S₆, or 1.9 and 2.3 times other published values, which we took up only after seeing those misses. No measurement tests the barrier or the field."}, "notes": ["The polarisation is the change from the reference, a non-polar structure halfway to the reversed crystal, on the one branch that the Berry phase follows over 7 points of a path from there to the crystal, which are interpolated and not relaxed. It is the charge that this route carries, and one that moves other atoms, or turns whole molecules, can give another size or the opposite sign.", "The reference was relaxed with its symmetry held, and is given with its own axes, origin and order of sites.", "The shifts of the crystal's sites run from the reference to the crystal, and are measured from the mean of the O atoms.", "The reference is the top of the path. Another route could be easier.", "The ideal field comes from the path's steepest slope of the energy against the polarisation, with the whole crystal turning over at once. Real crystals switch at far lower fields, by moving the walls between domains, if they don't break down first.", "The search went on to far references, which take a large shear, or a shift of over 1.2 Å for some atom or 0.56 Å as a root mean square.", "Of six far references that were found, DFT was given only the two that a learned potential, PET-OMat, chose after relaxing each itself. No value here is the potential's.", "The remaining notes are on the crystal's structure and ground state.", "The gap of an oxide of Zn, Cd, In or tetravalent Sn in r²SCAN is often half the real one."], "values": {"spontaneous_polarisation_μC_per_cm2": 79.1, "switching_barrier_upper_bound_meV_per_atom": 127, "polar_well_depth_upper_bound_meV_per_atom": 127, "ideal_switching_field_upper_bound_MV_per_cm": 31.0, "its_components_along_the_axes_μC_per_cm2": {"c": -79.2}, "quanta_between_branches_μC_per_cm2": {"c": 41.2}, "shifts_along_the_polarisation_Å": {"Cd1": 0.64, "Cd2": 0.66, "Be": 0.68, "O1": 0.12, "O2": -0.4, "O3": 0.14}, "reference_band_gap_eV": 0.64, "reference_energy_above_the_crystal_meV_per_atom": 127, "reference_structure": {"space_group": "Pmmn", "origin_choice": 2, "cell": {"a": 4.964, "b": 6.983, "c": 6.074}, "sites": [["Cd", "2a", 0.25, 0.25, 0.1538], ["Cd", "4e", 0.25, 0.5169, 0.6649], ["Be", "2b", 0.25, 0.75, 0.1754], ["O", "2a", 0.25, 0.25, 0.8116], ["O", "2b", 0.25, 0.75, 0.9087], ["O", "4e", 0.25, 0.545, 0.3062]]}}, "structure": {"cell": {"a": 6.666, "b": 5.839, "c": 5.415}, "sites": [["Cd", "2a", 0, 0.1474, 0], ["Cd", "4b", 0.2449, 0.3259, 0.4961], ["Be", "2a", 0, 0.8228, 0.4931], ["O", "2a", 0, 0.0914, 0.5959], ["O", "2a", 0, 0.818, 0.1909], ["O", "4b", 0.2081, 0.6884, 0.5922]], "relaxed_in": "r²SCAN", "starting_structure": "a calculated one from the Alexandria database"}, "ground_state": {"method": "r²SCAN", "program": "dft", "energy_above_hull_meV_per_atom": 107, "magnetic_order": "none"}, "notes_on_the_results": {"notes": ["The path has a gap at every point that was calculated.", "A far one, in space group P2_12_12, lies 309 meV per atom above the crystal. It gives no polarisation, since it has no gap, or one under 0.15 eV, in r²SCAN (whose gaps are usually too narrow)."]}, "run_times": {"this_property": ["r²SCAN relaxation, 6 runs (16 atoms): from 5 s (96 k-points, 2 steps) to 29 s (90 k-points, 16 steps) on 16 vCPUs (AMD EPYC), summing to 96 s.", "r²SCAN single point (16 atoms, 180 k-points): 14 s on 4 vCPUs (AMD EPYC).", "r²SCAN single point, 2 runs (16 atoms): 14 s (200 k-points) and 21 s (420 k-points) on 16 vCPUs (AMD EPYC).", "r²SCAN single point with band energies, 3 runs (16 atoms): from 14 s (120 k-points, bands at 138 k-points) to 64 s (210 k-points, bands at 577 k-points) on 16 vCPUs (AMD EPYC), summing to 1.7 min.", "r²SCAN single point with band energies, 4 runs (16 atoms): from 13 s (120 k-points, bands at 8 k-points) to 37 s (210 k-points, bands at 19 k-points) on 4 vCPUs (AMD EPYC), summing to 98 s.", "r²SCAN single point with Berry-phase polarisation, 7 runs (16 atoms, 210 k-points): 60 to 83 s each on 4 vCPUs (AMD EPYC), summing to 9.1 min.", "The learned potential PET-OMat, screening of polarisation-switching paths (16 atoms, 6 paths): 28 s on 4 vCPUs (Intel Xeon).", "Together these used 1.8 vCPU-hours."]}}